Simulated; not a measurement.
{"formula": "SnS2", "space_group": "Fd-3m", "property": "doping limits", "method": {"name": "r²SCAN supercells of the charged native defects, at one k-point, corrected for their size, and set against HSE06's band edges", "program": "VASP 6.6.1, with our DFT code for the band edges and the permittivity, and pydefect 0.10.1 for the correction", "known_error": "Where two crystals' limits differed by 0.75 eV or more, the one with the lower value had reached the higher measured carrier density in 26 of 26 p-type pairs, mostly against three oxides, and 36 of 47 n-type ones, and in wide gaps the limits can be too hopeful by 0.7 eV or more."}, "notes": ["A limit is the Fermi level at which the first of these native defects costs nothing, and says nothing of whether a dopant dissolves or is shallow.", "The remaining notes are on the crystal's structure and ground state.", "The gap in r²SCAN is typically 20 to 30% too narrow, by our tests."], "caution": "Some of these results are doubtful; see the notes after them.", "structure": {"origin_choice": 2, "cell": {"a": 10.44}, "sites": [["Sn", "16c", 0, 0, 0], ["S", "32e", 0.2469, 0.2469, 0.2469]], "relaxed_in": "r²SCAN", "starting_structure": "a calculated one from the Materials Project"}, "values": {"host_band_gap_eV": 2.08, "p_type_limit_above_valence_band_eV": 0.67, "n_type_limit_below_conduction_band_eV": -0.78, "growth_for_these_limits": "the best for each doping"}, "ground_state": {"method": "r²SCAN", "program": "our DFT code", "energy_above_hull_meV_per_atom": 0, "magnetic_order": "none"}, "notes_on_the_results": {"notes": ["The limits are from vacancies of Sn and S; interstitial Sn and S; the antisites S on Sn and Sn on S. Net charges are in brackets, with any spin. With its electrons paired, each is taken at its usual charges. Unpaired electrons are tried where one of those states has a level for them. A listed state needn't be the defect's stable one anywhere in the gap, and at a high charge may include carriers that the host traps beside it. The supercell has 48 atoms, and its images lie 10.4 Å apart. There, at one mean-value k-point, away from Γ, VASP relaxed 22 defect structures with PBEsol, and then, with r²SCAN, each defect's best at each charge that it held. A relaxation stops, often at its first step in the second functional, once it is predicted to gain under 4 meV more in the first or 8 meV in the second, and that gain is counted. One that runs out of steps may have up to 50 meV left. The size correction (after Kumagai and Oba) uses a static permittivity of 12.6.", "Aligned by the mean electrostatic potential, HSE06's valence-band top lies 0.36 eV below r²SCAN's, and its conduction-band bottom 0.18 eV above r²SCAN's, whose gap is 1.54 eV with the supercell's settings. These values leave out spin–orbit coupling, which hardly changes the ground state's gap. The chemical potentials are bounded by the crystal's competing phases, calculated in our DFT code with r²SCAN at 0 K. Any lower form of its own formula is ignored.", "p-type limit: 0.67 eV, counted from the valence-band top into the gap. With the Fermi level there, interstitial Sn (4+) costs nothing. This is in the growth that favours p-type doping most, with chemical potentials, counted from the elements at 0 K, of −1.46 eV for Sn and 0.00 eV for S, in equilibrium with elemental S.", "In that growth, with the Fermi level at the valence-band top, the formation energies, in the order in which the donors would pin it, are −2.68 eV for interstitial Sn (4+), −1.19 eV for interstitial Sn (2+), −1.75 eV for interstitial Sn (3+, spin 1/2), −1.11 eV for the S vacancy (2+) and 0.62 eV for the S vacancy (+, spin 1/2). Interstitial Sn (4+) has 4 S at 2.38 Å.", "n-type limit: −0.78 eV, counted from the conduction-band bottom into the gap, and so inside the band. Only with the Fermi level there would the Sn vacancy (4−) cost nothing. This is in the growth that favours n-type doping most, with chemical potentials, counted from the elements at 0 K, of −0.52 eV for Sn and −0.47 eV for S, in equilibrium with solid Sn₂S₃ from the Materials Project.", "In that growth, with the Fermi level at the conduction-band bottom, the formation energies, in the order in which the acceptors would pin it, are 3.12 eV for the Sn vacancy (4−), 1.72 eV for the S vacancy (2−), 3.32 eV for the Sn vacancy (3−, spin 1/2), 2.34 eV for Sn on S (2−), 3.25 eV for interstitial S (2−), 1.65 eV for the S vacancy (−, spin 1/2), 2.40 eV for Sn on S (−, spin 1/2) and 2.72 eV for interstitial S (−, spin 1/2). Where a defect costs more at a greater charge, by these energies it never takes that charge with the Fermi level in the gap. Around the Sn vacancy (4−), its 6 nearest S (at first 2.58 Å away) move about 0.15 Å outwards.", "S on Sn (2+) and S on Sn (+) are left out, since each doesn't hold that charge here, and takes electrons from the valence band or from distant atoms. Interstitial Sn (+) is left out, since it doesn't hold that charge here, and gives electrons to the conduction band or to distant atoms. Whether a defect holds a charge was tested only in PBEsol or r²SCAN, so a state that is left out might be held with the Fermi level between r²SCAN's band edge and HSE06's. A hole or an electron in a wide orbital that is made of a band's own states is taken to move with that band's edge from r²SCAN to HSE06. The formation energies above include that change, which is 0.35 eV for interstitial S (2−) and 0.18 eV for interstitial S (−, spin 1/2). Far inside a band, a charge state that wasn't calculated can form first. So may one that the defect doesn't hold at the band's edge. Such a limit can therefore be too hopeful, by up to about 1 eV.", "Another form of this crystal is 4 meV per atom lower, so this one may be unstable to a distortion that this supercell can't hold."]}, "run_times": {"this_property": ["Our DFT code, HSE06 single point (12 atoms, 3×3×3 k-mesh): 15 s on 16 vCPUs (AMD EPYC).", "Our DFT code, HSE06 single point with band energies (12 atoms, 3×3×3 k-mesh, bands at 1 k-point): 16 s on 16 vCPUs (AMD EPYC).", "Our DFT code, r²SCAN single point with band energies (12 atoms, 4×4×4 k-mesh, bands at 4 k-points): 7 s on 4 vCPUs (Intel Xeon 6975P-C).", "Our DFT code, r²SCAN DFPT Γ-point phonons, permittivity and Born charges with their ground state (12 atoms, 4×4×4 k-mesh, further k-points of its own for the field's response): 62 s on 4 vCPUs (Intel Xeon 6975P-C).", "pydefect, finite-size charge corrections, 35 runs: 2 to 3 s each on 4 vCPUs (Intel Xeon), summing to 71 s.", "Its runs, timed or not, include those on the perfect crystal, and any on an element, but not those behind its hull of competing phases."]}}